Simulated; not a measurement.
{"step": "cyclo[CH(SiI3)CHCHCHCH]* → (Cp)* + SiI3*", "abbreviations": {"Cp": "cyclopentadienyl, C5H5"}, "face": "NbSi₂(10-12)", "about": "Part of a network of reactions for the thermal atomic layer deposition of NbSi2 on itself. The slab was cut from the crystal at rev-vdW-DF2's lattice (a = 4.810, c = 6.607 Å), and is 7.6 Å thick, with its lowest 52% of atoms held and Si outermost. In rev-vdW-DF2 it had the lowest surface energy, by only 1 to 3%, of 24 endings of 6 low-index faces that aren't polar, each in its smallest cell, at chemical potentials midway between those of the film's equilibria with its two neighbouring solids. In rev-vdW-DF2's tests of this slab with Cl, CO and an adatom, a finer k-mesh than the energies' moved an energy of adsorption by up to 0.006 eV (0.5%), a wider cell (where the site was the same) by 0.01 eV (1.0%), and more held layers by 0.03 eV (2.5%), where the percentages are of those energies' mean size.", "method": "Plane-wave PAW DFT in our DFT code. rev-vdW-DF2 made the structures and vibrations, from starts that learned potentials proposed, and r²SCAN+rVV10, optB88-vdW and RPBE are single points on those structures. optB88-vdW is close kin to rev-vdW-DF2, so their agreement shows little, and RPBE has no dispersion, so it binds large fragments too weakly. A star marks what is adsorbed. Each fragment is alone in its cell on a clean face, where a film that grows is crowded and rough. Energies are electronic, with no zero-point energy unless they say so. The slab is Nb27Si60, with its lowest 45 atoms held, in a cell of 1.53 nm² by 27.5 Å, with a dipole correction. Its k-mesh is 2×2 shifted for structures and 3×3 shifted for energies, which are extrapolated from a Gaussian smearing of 0.2 eV. Each energy had a search for lower electronic states. rev-vdW-DF2's also tested for a magnet, and the other methods have spin only where it found one. Wavenumbers are with the slab held still, so by the reduced mass the stretch of a bond to one of its atoms is too low, by up to about half where that atom is much the lighter. Reactants and products are each at their lowest found, and apart, from runs that aren't among those timed here. For a metal complex that any cycle doses, a whole silane, H2, O2, O3 and N2O, that is only among the forms in which it lands from the gas. Free molecules and solids were relaxed in rev-vdW-DF2 too, in cells and meshes of their own, and each method has one cutoff for them and the slab. Atoms count as bonded within 1.22 times the sum of their covalent radii plus 0.1 Å, and hollows of different stacking aren't told apart.", "search": "The learned potential PET-MAD began 18 scans and 40 guesses with the bonds half made, and refined the lowest, which it also tried at 24 other places. Another learned potential climbed from 32 copies of the lowest tops. DFT tried 4 of the lowest paths, and a lower one may exist. Moves between sites and conformers are taken to be faster than the step. One calculator jumped between all these structures, which is the likely cause of any warning on its trajectory's energy.", "known_errors": ["Against 15 barriers of small molecules on Ru, Rh, Ir and NiAl, derived from measurements (three are those of functionals that match molecular beams, one of them RPBE), the mean absolute error was 0.41 eV (46% of the mean size) in rev-vdW-DF2, 0.50 (55%) in r²SCAN+rVV10, 0.35 (39%) in optB88-vdW and 0.16 (18%) in RPBE. On average rev-vdW-DF2 put the 7 from the gas 0.56 eV (77%) too low, the 5 splittings on the surface 0.29 eV (31%) too low and the 3 recombinations 0.28 eV (22%) too high. In rev-vdW-DF2, 29 differences between them of over 0.2 eV (0.87 on average) were 58% off, and 86% had the right sign. So rev-vdW-DF2 missed our pass mark (0.2 eV and 25%, with differences under 50% off and 85% right in sign). RPBE met it. Trends between faces are barely tested. No measured case had a halogen, a precursor or a large ligand, or was on Mo or a silicide.", "A random 162 steps were searched again on PET-MAD alone, about three times as hard and from another seed. In rev-vdW-DF2 its top was over 0.1 eV lower (about 14% of a typical barrier) in 24, and that much higher in 11. Only 10 of the lower ones were converged saddles that lead to the products, and those were at most 0.5 eV lower.", "As a test of the program alone, VASP made r²SCAN+rVV10 single points on the same structures for 1099 steps of smaller fragments without spin. Its barriers differed from our DFT code's by a mean 0.004 eV (0.6% of their mean size), and by at most 0.03."], "outcome": "The top is a saddle that was converged on DFT's forces, with a negative curvature along its mode. DFT relaxations from its two sides gave the structures before and after it. Those could stop at 0.05 eV/Å, so either may be a shelf and no true minimum.", "top_above_the_reactants_eV": {"rev-vdW-DF2": 0.78, "r²SCAN+rVV10": 1.05, "optB88-vdW": 0.75, "RPBE": 0.66, "range": "0.39 eV, 48% of their mean size (0.30 eV without RPBE)"}, "top_above_the_free_molecule_eV": {"rev-vdW-DF2": -0.8, "r²SCAN+rVV10": -0.68, "optB88-vdW": -0.78, "RPBE": 0.98, "range": "1.78 eV, 220% of their mean size (0.12 eV without RPBE)", "signs": "differ, but only by RPBE's"}, "reaction_energy_eV": {"rev-vdW-DF2": -0.72, "r²SCAN+rVV10": -0.6, "optB88-vdW": -0.72, "RPBE": -0.82, "range": "0.22 eV, 31% of their mean size (0.12 eV without RPBE)", "signs": "agree"}, "rates": {"about": "By transition-state theory, at kT/h over the highest in free energy of the top and the two sides, with no tunnelling, diffusion or count of equivalent paths. Where two fragments meet, a constant is per site, and is to be multiplied by both coverages. The adsorbate's atoms vibrate harmonically on a rigid slab, with imaginary modes and those under 50 cm⁻¹ raised to that, which understates the entropy of what is loosely bound.", "°C": [200, 300, 400], "forward": {"rev-vdW-DF2_zero_point_change_to_the_top_eV": -0.05, "rev-vdW-DF2_prefactor_over_the_top_at_300_°C_per_s": "1.1e+14", "log10_rate_constant_per_s": {"rev-vdW-DF2": [6.1, 7.6, 8.6], "r²SCAN+rVV10": [3.3, 5.3, 6.6], "optB88-vdW": [6.5, 7.9, 8.9], "RPBE": [7.4, 8.6, 9.5], "range": [4.1, 3.3, 2.9], "range_without_RPBE": [3.2, 2.6, 2.3]}}, "backward": {"rev-vdW-DF2_zero_point_change_to_the_top_eV": -0.02, "rev-vdW-DF2_prefactor_over_the_top_at_300_°C_per_s": "3.4e+12", "log10_rate_constant_per_s": {"rev-vdW-DF2": [-3.3, -0.5, 1.4], "r²SCAN+rVV10": [-4.8, -1.7, 0.4], "optB88-vdW": [-2.8, -0.1, 1.8], "RPBE": [-3.0, -0.3, 1.6], "range": [2.0, 1.6, 1.4], "range_without_RPBE": [2.0, 1.6, 1.4]}}, "from_the_gas": {"about": "Of an ideal gas that is trapped at every collision, and then either leaves or takes this step, on 15 sites a nm².", "collisions_per_site_and_s_at_10_Pa": [3700.0, 3400.0, 3100.0], "log10_chance_per_collision": {"rev-vdW-DF2": [0.0, 0.0, -0.3], "r²SCAN+rVV10": [0.0, -0.4, -0.9], "optB88-vdW": [0.0, -0.1, -0.4], "RPBE": [-16.6, -14.7, -13.3], "range": [16.6, 14.7, 13.0], "range_without_RPBE": [0.0, 0.4, 0.6]}}}, "in_rev-vdW-DF2": {"apart": {"cyclo[CH(SiI3)CHCHCHCH]*": "I to 1 Nb; C to 1 Si (×2); C to 1 Nb (×2)", "(Cp)*": "C to 1 Nb (×2); C to 1 Si", "SiI3*": "I to 1 Nb and 1 Si; Si to 1 Nb"}, "along_the_path": {"before": {"eV_against_the_top_on_the_structures_mesh": -0.25, "parting_Si2–C5_Å": 1.91, "bonded": "I to 1 Nb; C to 1 Si; C to 1 Nb"}, "top": {"eV_against_the_top_on_the_structures_mesh": 0.0, "parting_Si2–C5_Å": 2.29, "bonded": "I to 1 Nb and 1 Si; I to 1 Si; C to 1 Si; C to 1 Nb"}, "after": {"eV_against_the_top_on_the_structures_mesh": -0.73, "parting_Si2–C5_Å": 5.22, "bonded": "I to 1 Nb and 1 Si; I to 1 Si; C to 1 Nb (×2); C to 1 Si"}}, "at_the_top": {"bonds_to_the_slab_Å": {"I1–Si(s)": [2.89], "I1–Nb(s)": [3.01], "I3–Si(s)": [3.1], "C7–Si(s)": [2.02], "C13–Nb(s)": [2.61]}, "own_bonds_Å": {"I1–Si2": 2.83, "Si2–I3": 2.6, "Si2–I4": 2.54, "Si2–C5": 2.29, "C5–C7": 1.5, "C7–C9": 1.47, "C9–C11": 1.37, "C5–C13": 1.45, "C11–C13": 1.45}, "bader_charge_e": -0.89, "bader_charges_e": {"I1": -0.33, "Si2": 0.91, "I3": -0.35, "I4": -0.39, "C5": -0.22, "C7": -0.49, "C9": -0.06, "C11": -0.03, "C13": -0.2}, "work_function_eV": {"clean": 4.98, "with_it": 4.75}, "d_band_centre_of_the_bonded_atoms_when_clean_eV": 0.64, "largest_move_of_a_slab_atom_Å": 0.28, "wavenumbers_cm-1": "125i 18 27 28 43 46 49 69 84 97 103 129 170 173 218 258 303 309 490 594 710 744 788 814 888 893 922 960 1004 1020 1033 1087 1215 1240 1298 1357 1476 2997 3050 3081 3114 3134", "structure_Å": "I1 0.00 0.00 2.10; Si2 0.51 -2.44 3.45; I3 3.05 -2.56 2.88; I4 0.31 -1.55 5.82; C5 -0.52 -3.63 1.79; H6 0.11 -3.01 1.12; C7 -0.23 -5.09 1.94; H8 0.78 -5.44 2.17; C9 -1.41 -5.62 2.63; H10 -1.49 -6.64 3.00; C11 -2.42 -4.70 2.56; H12 -3.44 -4.85 2.91; C13 -1.95 -3.50 1.91; H14 -2.47 -2.54 2.00; Nb(s) 1.06 0.17 -0.71; Si(s) -1.31 -1.03 -0.26; Si(s) 2.83 -1.57 -0.05; Si(s) -0.60 -5.47 -0.01; Nb(s) -2.20 -3.41 -0.68"}}, "notes": ["cyclo[CH(SiI3)CHCHCHCH]* is taken as it lands from the gas, with no full bond from its Si to the slab. A form with one may be much lower, and may be the one in which it lands on another face.", "In RPBE the reactant lies above the free molecule at this structure, so that method's rates here mean little."], "run_times": ["a search for a fragment's poses with the learned potential PET-MAD (101 atoms): 1,982 s on 16 vCPUs (Intel Xeon).", "a search for a step's saddles with the learned potential PET-MAD (101 atoms): 1,969 s on 16 vCPUs (AMD EPYC).", "rev-vdW-DF2 search for a saddle and its ends in our DFT code, with the learned potential PET-MAD choosing the steps, 2 runs (101 atoms): 394 to 914 s each on 16 vCPUs (AMD EPYC).", "rev-vdW-DF2 relaxation of a slab in our DFT code (87 atoms): 33 s on 16 vCPUs (AMD EPYC).", "rev-vdW-DF2 single point on a slab in our DFT code, with a search for lower electronic states, 3 runs (87 to 101 atoms): 26 to 397 s each on 16 vCPUs (AMD EPYC).", "r²SCAN+rVV10 single point on a slab in our DFT code, with a search for lower electronic states, 2 runs (87 to 101 atoms): 150 to 167 s each on 16 vCPUs (AMD EPYC).", "optB88-vdW single point on a slab in our DFT code, with a search for lower electronic states, 2 runs (87 to 101 atoms): 55 to 63 s each on 16 vCPUs (AMD EPYC).", "RPBE single point on a slab in our DFT code, with a search for lower electronic states, 2 runs (87 to 101 atoms): 49 to 72 s each on 16 vCPUs (AMD EPYC, Intel Xeon).", "searches for saddles and their ends with a learned potential, and not DFT (101 atoms): 29 s on one shared H100.", "rev-vdW-DF2 force constants of an adsorbate by finite differences in our DFT code, 3 runs (101 atoms): 587 to 660 s each on 16 vCPUs (AMD EPYC, Intel Xeon)."]}